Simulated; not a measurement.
{"formula": "MgZr3Al", "space_group": "Cmcm", "property": "electric field gradients and quadrupole couplings", "method": {"name": "r²SCAN", "program": "dft", "known_error": "In our tests on 74 crystals, 83 quadrupole couplings of various elements lay typically 10% from the measured ones, and within 25% four times in five, though small ones can be far off."}, "notes": ["The gradients are for atoms at rest. Vzz is the tensor's principal value of largest size. A coupling is the size of eQVzz/h, for the isotope's tabulated quadrupole moment Q (Stone, IAEA, INDC(NDS)-0833, 2021). A site's number counts its element's sites in the structure's order."], "caution": "Some of these results are doubtful; see the notes after them.", "structure": {"cell": {"a": 4.951, "b": 14.543, "c": 5.965}, "sites": [["Mg", "4c", 0, 0.0017, 0.25], ["Zr", "4c", 0, 0.7927, 0.25], ["Zr", "8f", 0, 0.3866, 0.0062], ["Al", "4c", 0, 0.1959, 0.25]], "relaxed_in": "r²SCAN", "starting_structure": "a calculated one from the Alexandria database"}, "values": {"sites": {"Mg": {"Vzz_1e21_V_per_m2": -1.43, "asymmetry": 0.94, "isotope": "25Mg", "quadrupole_coupling_size_MHz": 6.86, "highest_NQR_line_MHz": 1.83}, "Zr1": {"Vzz_1e21_V_per_m2": -6.66, "asymmetry": 0.67, "isotope": "91Zr", "quadrupole_coupling_size_MHz": 28.3, "highest_NQR_line_MHz": 7.93}, "Zr2": {"Vzz_1e21_V_per_m2": -4.11, "asymmetry": 0.12, "isotope": "91Zr", "quadrupole_coupling_size_MHz": 17.5, "highest_NQR_line_MHz": 5.23}, "Al": {"Vzz_1e21_V_per_m2": 1.28, "asymmetry": 0.77, "Vzz_axis": "along b (towards a neighbouring Mg)", "isotope": "27Al", "quadrupole_coupling_size_MHz": 4.52, "highest_NQR_line_MHz": 1.24}}}, "ground_state": {"method": "r²SCAN", "program": "dft", "energy_above_hull_meV_per_atom": 86, "magnetic_order": "none"}, "notes_on_the_results": {"notes": ["By Löwdin's projections, Al's p orbital along the axis of Vzz holds 0.88 electrons, and the two across it 0.90 each on average. These counts move charge from anions to cations, so they compare only between sites with like neighbours, and to about 0.03 electron. In our tests an imbalance of under 0.2 electron followed the gradient poorly.", "At Mg, Zr1 and Zr2, a coarser mesh of k-points may change the gradient by up to a quarter, or by 0.04 × 10²¹ V/m² where it is small.", "Where the asymmetry is near 1, Vzz's sign and axis say little."]}, "run_times": {"this_property": ["r²SCAN single point with electric field gradients, 2 runs (10 atoms): 14 s (864 k-points) and 16 s (1,920 k-points) on 16 vCPUs.", "r²SCAN single point (10 atoms, 420 k-points): 22 s on 4 vCPUs (AMD EPYC).", "Together these used 9.5 vCPU-minutes."]}}